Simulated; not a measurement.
{"formula": "Cs3Bi3SnS8", "space_group": "R-3m", "property": "Mössbauer parameters", "of": {"nucleus": "119Sn"}, "method": {"name": "r²SCAN+rVV10", "program": "dft", "known_error": "In our tests its isomer shifts missed 27 measured ones by 0.12 mm/s on average, and its splittings were typically a quarter off, and too large for tin(II)."}, "notes": ["The parameters are for atoms at rest. Velocities are for the γ ray of 23.87 keV. The splitting has the sign of eQVzz, for the excited level's tabulated quadrupole moment Q of −132 mb (Stone, IAEA, INDC(NDS)-0833, 2021).", "The isomer shift is against CaSnO₃ or SnO₂, from the density at the nucleus by a straight line that is fitted to the measured shifts of 27 sites. How well it ranks similar crystals hasn't been tested.", "Spin–orbit coupling is left out, which can move the gradients at and beside Bi and Sn. In our tests it moved some heavy elements' by next to nothing, and Bi's in Bi₂Se₃ by over half."], "caution": "The crystal's structure or ground state is in some doubt; see the notes after the results.", "values": {"sites": {"Sn": {"isomer_shift_mm_per_s": 1.08, "quadrupole_splitting_mm_per_s": -0.12, "Vzz_1e21_V_per_m2": 1.46, "asymmetry": 0, "Vzz_axis": "along c"}}}, "structure": {"cell": {"a": 8.079, "c": 24.745}, "sites": [["Cs", "9d", 0.5, 0, 0.5], ["Bi", "9e", 0.5, 0, 0], ["Sn", "3a", 0, 0, 0], ["S", "6c", 0, 0, 0.2694], ["S", "18h", 0.1534, 0.8466, 0.0597]], "relaxed_in": "r²SCAN+rVV10", "starting_structure": "a calculated one from the Alexandria database"}, "ground_state": {"method": "r²SCAN+rVV10", "program": "dft", "energy_above_hull_meV_per_atom": 34, "magnetic_order": "none"}, "notes_on_the_results": {"notes": ["By Löwdin's projections, Sn's valence shell holds 1.17 s and 1.95 p electrons, of which the p orbital along the axis of Vzz holds 0.64 electrons, and the two across it 0.66 each on average. These counts move charge from anions to cations, so they compare only between sites with like neighbours, and to about 0.03 electron. In our tests an imbalance of under 0.2 electron followed the gradient poorly. In a few test crystals an s electron was worth about +3.6 mm/s of shift, and a p electron −0.4.", "The remaining notes are on the crystal's structure and ground state.", "Spin–orbit coupling narrows the gap in r²SCAN+rVV10 little, if at all. In our tests on such compounds of Pb, Bi or Po, that gap was typically 20 to 30% narrower than HSE06's, which may itself be too wide."]}, "run_times": {"this_property": ["r²SCAN+rVV10 single point with electric field gradients (15 atoms, 108 k-points): 36 s on 4 vCPUs (Intel Xeon).", "r²SCAN+rVV10 single point (15 atoms, 108 k-points): 49 s on 4 vCPUs (Intel Xeon).", "Together these used 5.7 vCPU-minutes."]}}